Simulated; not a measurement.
{"formula": "TiNbFe4", "space_group": "F-43m", "property": "surface energy and work function", "of": {"face": "(1 1 0)", "terminations": ["2 Fe, with TiNbFe2 at 1.21 Å beneath it as cut", "TiNbFe2, with 2 Fe at 1.21 Å beneath it as cut"]}, "method": {"name": "r²SCAN on a slab", "program": "dft", "known_error": "In our r²SCAN tests on four faces of Fe and Ni, work functions were 0.25 to 1.0 eV too low, and Fe's mean surface energy matched measurement; other magnets' are untested."}, "notes": ["The slab was started in the crystal's magnetic order, and no other was tried at the face.", "The surface stress is rough: in our test on one face of a metal, it went from 0.8 to 1.9 N/m with the mesh and the thickness.", "The moments are sizes, for each element's outermost atoms, however deep those lie. Each is within a sphere whose radius is about 0.4 of its atom's shortest bond, so a change in that bond at the face changes the value by that alone.", "The cut breaks 21.1 Nb–Fe (2.84 Å), 21.1 Ti–Fe (2.84 Å), 18.1 Fe–Fe (2.42 to 2.43 Å) and 6.0 Ti–Nb (2.97 Å) bonds per nm², for the two new faces together.", "The slab's two sides differ, so its energy and stress are their means, and any pair of numbers is in the order of the terminations.", "The slab is bare and stoichiometric. A learned potential (PET-OMat) chose its cut and starting positions, from which r²SCAN relaxed it, with its middle held. A reconstruction may have been missed, and no other thickness was tried.", "The remaining notes are on the crystal's structure and ground state.", "r²SCAN puts the magnetic metals Cr, Fe and Co too low in energy beside many of their compounds, so one that has been made can seem unstable, most of all where that element is among its competing phases.", "r²SCAN can give a metal moments that are too large, or that the real one lacks, and can choose the wrong order."], "caution": "The crystal's structure or ground state is in some doubt; see the notes after the results.", "structure": {"cell": {"a": 6.853}, "sites": [["Ti", "4a", 0, 0, 0], ["Nb", "4c", 0.25, 0.25, 0.25], ["Fe", "16e", 0.6252, 0.6252, 0.6252]], "relaxed_in": "r²SCAN", "starting_structure": "a calculated one from the Alexandria database", "slab": {"atoms": 30, "thickness_A": 12.1, "surface_cell": {"a": 4.85, "b": 6.85, "gamma": 90.0}}}, "values": {"mean_surface_energy_J_per_m2": 2.66, "work_function_eV": [4.03, 4.12], "mean_tensile_surface_stress_averaged_over_directions_N_per_m": 1.8, "outer_atoms_move_out_from_slab_middle_A": [{"Fe": -0.04}, {"Ti": -0.1, "Nb": -0.18, "Fe": -0.09}], "moment_within_spheres_of_topmost_atoms_μB": [{"Fe": 2.96, "Ti": 1.02, "Nb": 0.72}, {"Fe": 2.79, "Ti": 1.27, "Nb": 1.13}], "their_moment_within_spheres_in_the_crystal_μB": [{"Fe": 2.44, "Ti": 0.88, "Nb": 0.71}, {"Fe": 2.44, "Ti": 0.88, "Nb": 0.71}]}, "ground_state": {"method": "r²SCAN", "program": "dft", "energy_above_hull_meV_per_atom": 15, "magnetic_order": "ferrimagnetic"}, "notes_on_the_results": {"notes": ["Another cut of this face gives 2.68 J/m², as the mean of its two sides.", "Another cut of this face gives 2.7 J/m².", "The remaining notes are on the crystal's structure and ground state.", "Learned potentials relaxed some other structures of this formula and put them higher, and DFT didn't calculate them, so one may still be lower."]}, "run_times": {"this_property": ["The learned potential PET-OMat, first guess at the structure, which DFT may not use (6 atoms): 10 s on 4 vCPUs (Intel Xeon).", "The learned potential PET-OMat, screening and relaxations of candidate slabs, 3 runs (at most 96 atoms): from 29 s (1 face) to 2.2 min (7 faces) on 16 vCPUs (AMD EPYC), summing to 3.4 min.", "r²SCAN relaxation in a fixed cell, 8 runs (spin-polarised, cell with vacuum): from 32 s (18 atoms, 64 k-points, 5 steps) to 9.6 min (36 atoms, 32 k-points, 5 steps) on 16 vCPUs, summing to 26 min.", "r²SCAN single point, 12 runs (spin-polarised): from 19 s (18 atoms, 144 k-points, cell with vacuum) to 11 min (60 atoms, 48 k-points, cell with vacuum) on 16 vCPUs, summing to 40 min.", "r²SCAN single point, 2 runs (6 atoms, spin-polarised): 3.2 min (2,448 k-points) and 3.4 min (2,736 k-points) on 4 vCPUs (Intel Xeon).", "Together these used 19 vCPU-hours.", "These runs were for 8 cuts of its faces together."]}}